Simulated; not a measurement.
{"formula": "BaTiO3", "space_group": "R3m", "property": "a dopant's or impurity's charge states, levels and formation energy", "of": {"defect": "Pb on Ti's site"}, "series": ["Guests on Ti's site in BaTiO3 (R3m)", "Pb on Ti's site in different crystals"], "results": {"r²SCAN": {"method": {"name": "r²SCAN supercell at one k-point, searched from several starting structures in PBEsol, corrected for its size, and set against HSE06's band edges, with the energies of the states that are stable or nearly so from a larger supercell of 130 atoms", "program": "VASP 6.6.1 for the supercells and the alignment of the band edges, and our DFT code for the host's permittivities, gap in HSE06 and competing phases, with our own scripts for the search, the relaxations and the size correction", "known_error": "As it's run here, against 16 measured levels of s and p elements on a site (12 in Si or Ge), this method was 0.09 eV off on average, or 7% of the gap (34% at worst), where guessing mid-gap is 31% off. That passed our mark. It gave no value for 2 more. The tests of the method as it's run here weren't blind: the calculation, and our rules for which values count, were refined after results on those cases had been seen, though nothing was fitted to them. Formation energies were checked only for 8 interstitial 3d metals in Si, and were 0.43 eV (16%) from measured ones on average, and mostly too low.", "formation_energies": "They are VASP's, all raised by 0.01 eV, which is our DFT code's difference from it on single points at a charge of 0, each with its own elements. That is because VASP's PAW files here are lighter."}, "values": {"host_band_gap_in_HSE06_eV": 3.96, "stable_charges": [0, -2], "transition_levels": [{"charges": "0/-2", "above_valence_band_eV": 2.9, "below_conduction_band_eV": 1.06}], "formation_energy_with_fermi_level_at_valence_band_top_eV": {"0": 0.25, "-1": 3.33, "-2": 6.05}, "formation_energy_with_fermi_level_in_mid_gap_eV": 0.25, "growth_for_these_energies": {"favours_the_defect": "most", "chemical_potentials_from_elements_at_0_K_eV": {"Pb": -1.38, "Ti": -8.87}, "in_equilibrium_with": ["solid BaPbO₃ from the Materials Project"]}, "capture_of_a_carrier": {"charge_before": -2, "captures": "hole", "zero_phonon_line_eV": 2.73, "relaxation_energy_eV": 0.73, "mean_phonon_energy_meV": 85, "huang_rhys_factor": 8.6, "classical_barrier_to_nonradiative_capture_eV": 1.36, "emission_peak_if_radiative_eV": 1.99, "emission_width_at_300_K_eV": 0.61}}, "bader_charges": {"method": "Bader's partition of r²SCAN's density in our DFT code, on VASP's structures and spins, in units of e. They are usually much smaller than formal charges.", "by_the_cell's_charge": {"0": {"guest": 2.2, "atom_that_it_replaces": 2.3, "nearest_neighbours": [{"element": "O", "count": 6, "mean_charge": -1.27, "in_the_perfect_crystal": -1.29}]}, "−2": {"guest": 1.41, "atom_that_it_replaces": 2.3, "nearest_neighbours": [{"element": "O", "count": 6, "mean_charge": -1.26, "in_the_perfect_crystal": -1.29}]}}}, "second_code": {"method": "Our DFT code repeated the stable states in r²SCAN as single points on VASP's structures and spins, with its own PAW files and its own energies of the elements. It then searched each for a lower electronic state, with the spin free and the atoms held. The structures, the band edges, any change in a larger supercell and any hydrogen-like estimate are taken from the first calculation, so those aren't checked. For a localised carrier only the closed shell at its structure was repeated, since its energy is taken from that.", "levels_above_valence_band": {"(0/−2)": {"VASP_eV": 2.9, "dft_eV": 2.91, "difference_as_percent_of_the_gap": 0.1}}, "formation_energy_from_the_elements_in_mid_gap": {"VASP_eV": 7.73, "dft_eV": 7.74, "difference_as_percent": 0.1}, "search_by_charge": {"0": "It found no state more than 0.05 eV lower.", "−2": "It found no state more than 0.05 eV lower."}}, "g0w0": {"method": "Our DFT code ran G₀W₀ from r²SCAN, without spin–orbit coupling, on the host's own cell, with a k-mesh of 4×4×4, and on the defect's closed shells, with the supercell's 60 sites and one k-point. A closed shell's quasiparticle gives the level with the atoms held, and our own code corrects that for the cell's size, taking its charge as a point. VASP's energy of the relaxation that follows is added where an electron leaves, and subtracted where one arrives. A level that takes several electrons at once is the mean of its steps. These levels weren't converged in the cell's size or checked against measurements, and a d or f level can depend strongly on the functional from which G₀W₀ starts.", "host's_gap_eV": 4.08, "levels": {"(0/−2)": {"r²SCAN's_level_as_percent_of_HSE06's_gap": 73, "no_value_in_G₀W₀": "Some of the charge went to a band."}}}}, "HSE06": {"method": {"name": "HSE06 supercell at one k-point, with the atoms relaxed from where r²SCAN left them after a search in PBEsol, and also from where the other hybrid did, and corrected for its size, with r²SCAN's changes of energy in a larger supercell of 130 atoms", "program": "Our DFT code, after the semilocal runs in VASP 6.6.1, with our own scripts for the search, the relaxations and the size correction", "known_error": "As it's run here, against 18 measured levels of s and p elements on a site (13 in Si or Ge), this method was 0.08 eV off on average, or 9% of the gap (36% at worst), and mostly too high, where guessing mid-gap is 32% off. That passed our mark. The tests of the method as it's run here weren't blind: the calculation, and our rules for which values count, were refined after results on those cases had been seen, though nothing was fitted to them."}, "values": {"host_band_gap_eV": 4.16, "stable_charges": null, "transition_levels": [{"charges": "+1/0", "above_valence_band_eV": null, "below_conduction_band_eV": null}, {"charges": "0/-2", "above_valence_band_eV": 2.86, "below_conduction_band_eV": 1.3}]}}, "DD-RSH-CAM": {"method": {"name": "DD-RSH-CAM supercell at one k-point, with the atoms relaxed from where r²SCAN left them after a search in PBEsol, and corrected for its size, with r²SCAN's changes of energy in a larger supercell of 130 atoms", "program": "Our DFT code, after the semilocal runs in VASP 6.6.1, with our own scripts for the search, the relaxations and the size correction", "known_error": "As it's run here, against 16 measured levels of s and p elements on a site (13 in Si or Ge), this method was 0.10 eV off on average, or 10% of the gap (42% at worst), and mostly too high, where guessing mid-gap is 31% off. That passed our mark. It gave no value for 2 more. The tests of the method as it's run here weren't blind: the calculation, and our rules for which values count, were refined after results on those cases had been seen, though nothing was fitted to them."}, "values": {"host_band_gap_eV": 5.19, "stable_charges": null, "transition_levels": [{"charges": "+1/0", "above_valence_band_eV": null, "below_conduction_band_eV": null}, {"charges": "0/-2", "above_valence_band_eV": 3.37, "below_conduction_band_eV": 1.82}]}}}, "agreement": "This defect has no settled list of stable charges in HSE06 or DD-RSH-CAM, so the functionals aren't compared on those, or on whether it has donor or acceptor levels. The one level that can be compared is (0/−2): r²SCAN, HSE06 and DD-RSH-CAM put it 73%, 69% and 65% of the way up their gaps, and differ by 8% of the gap. Levels that aren't settled in HSE06 and DD-RSH-CAM are left out of this comparison, and may differ more. These results aren't independent: the hybrids start from r²SCAN's structures and spins, or from each other's, and try no other charge, and r²SCAN takes HSE06's band edges.", "formation_energy_from_the_elements_in_mid_gap": {"about": "The guest comes from its element at 0 K, and any atom that it replaces returns to its own, so no compound limits their chemical potentials. The Fermi level is in the middle of HSE06's gap, and each method has its own lowest charge there. The elements have r²SCAN's structures and magnetic orders in each method, but for weak moments and moves worth under 0.05 eV, and any change that r²SCAN found in a larger supercell is added in each. Unless it's noted otherwise, the r²SCAN and rev-vdW-DF2 values are VASP's, shifted by our DFT code's difference from it on single points in r²SCAN. The HSE06 value comes from the same code and supercells as its levels, with no dispersion forces. The rev-vdW-DF2 value comes from single points in VASP on r²SCAN's structures and spins, at each charge within 0.5 eV of the lowest in r²SCAN. HSE06's and rev-vdW-DF2's formation energies haven't been checked against measurements. HSE06's value rests on elemental Ti, and a hybrid is poorly suited to a metal with partly filled d bands.", "r²SCAN": {"program": "VASP, shifted towards our DFT code", "charge": 0, "energy_eV": 7.74}, "HSE06": {"program": "our DFT code", "charge": 0, "energy_eV": 7.93, "by_charge_with_fermi_level_at_valence_band_top_eV": {"0": 7.93, "−2": 13.64}}, "rev-vdW-DF2": {"program": "VASP, shifted towards our DFT code", "charge": 0, "energy_eV": 7.66}, "agreement": {"on_the_sign": "they agree", "spread_eV": 0.27, "spread_as_percent_of_the_mean_size": 3}}, "explaining_quantities": {"about": "These are for the first supercell, and the charges that came out stable, except those whose energy is only an estimate. Each functional relaxes from the last one's structure, and stops once it's predicted to gain under 8 meV more (16 in r²SCAN, after its first step), so distances may be a few hundredths of an Å off its own minimum, or still the last one's. One k-point can split bonds that should be equal, by as much as 6% for a soft centre in a narrow gap, and so a splitting of that size doesn't show a real distortion. A guest's move off its site may be false too. Orbitals are Kohn–Sham ones at the supercell's one k-point, which misses the band edges, and count from that functional's own valence-band top with no correction for the cell's charge, so they aren't transition levels. The nearest atoms needn't all be bonded.", "host_band_edges_on_r²SCAN's_structure_with_the_mean_potentials_aligned": {"r²SCAN": {"valence_band_top_eV": 0.0, "conduction_band_bottom_eV": 2.83}, "HSE06": {"valence_band_top_eV": -0.73, "conduction_band_bottom_eV": 3.23}}, "host_static_permittivity_in_r²SCAN_principal_values": [23.8, 46.5, 46.5], "r²SCAN": {"moments_and_shares": "within VASP's atomic spheres", "nearest_atoms_of_the_replaced_atom_Å": {"O": [1.89, 1.89, 1.9, 2.13, 2.14, 2.14]}, "by_charge": {"+1": {"is_settled": false, "nearest_atoms_Å": {"O": [2.12, 2.14, 2.14, 2.14, 2.15, 2.15]}, "guest_off_its_site_Å": 0.11, "largest_move_of_a_host_atom_Å": 0.22, "percent_of_the_trapped_carrier_on_the_guest": 0}, "0": {"nearest_atoms_Å": {"O": [2.11, 2.11, 2.13, 2.14, 2.14, 2.14]}, "guest_off_its_site_Å": 0.11, "largest_move_of_a_host_atom_Å": 0.16, "the_cell's_moment_μB": 0, "highest_filled_orbital": {"eV": -0.17, "percent_on_the_guest": 0}, "lowest_empty_orbital": {"eV": 2.79, "percent_on_the_guest": 9}}, "-2": {"nearest_atoms_Å": {"O": [2.29, 2.29, 2.3, 2.3, 2.31, 2.31]}, "guest_off_its_site_Å": 0.07, "largest_move_of_a_host_atom_Å": 0.37, "the_cell's_moment_μB": 0, "highest_filled_orbital": {"eV": 1.53, "percent_on_the_guest": 28}, "lowest_empty_orbital": {"eV": 2.99, "percent_on_the_guest": 0}}}}, "HSE06": {"moments_and_shares": "Hirshfeld's and Voronoi's, in our DFT code", "nearest_atoms_of_the_replaced_atom_Å": {"O": [1.85, 1.85, 1.86, 2.18, 2.19, 2.19]}, "by_charge": {"+1": {"is_settled": false, "nearest_atoms_Å": {"O": [2.1, 2.12, 2.14, 2.15, 2.16, 2.17]}, "guest_off_its_site_Å": 0.13, "largest_move_of_a_host_atom_Å": 0.25, "the_cell's_moment_μB": 1, "moment_on_the_guest_μB": 0.0, "highest_filled_orbital": {"eV": -0.23, "percent_on_the_guest": 0}, "lowest_empty_orbital": {"eV": 1.5, "percent_on_the_guest": 0}}, "0": {"is_settled": false, "nearest_atoms_Å": {"O": [2.11, 2.11, 2.12, 2.15, 2.16, 2.16]}, "guest_off_its_site_Å": 0.14, "largest_move_of_a_host_atom_Å": 0.19, "the_cell's_moment_μB": 0, "highest_filled_orbital": {"eV": -0.21, "percent_on_the_guest": 0}, "lowest_empty_orbital": {"eV": 4.0, "percent_on_the_guest": 22}}, "-2": {"is_settled": false, "nearest_atoms_Å": {"O": [2.3, 2.3, 2.31, 2.33, 2.33, 2.33]}, "guest_off_its_site_Å": 0.11, "largest_move_of_a_host_atom_Å": 0.4, "the_cell's_moment_μB": 0, "highest_filled_orbital": {"eV": 1.73, "percent_on_the_guest": 28}, "lowest_empty_orbital": {"eV": 4.36, "percent_on_the_guest": 0}}}}, "DD-RSH-CAM": {"moments_and_shares": "Hirshfeld's and Voronoi's, in our DFT code", "nearest_atoms_of_the_replaced_atom_Å": {"O": [1.84, 1.84, 1.85, 2.19, 2.2, 2.2]}, "by_charge": {"+1": {"is_settled": false, "nearest_atoms_Å": {"O": [2.11, 2.12, 2.14, 2.15, 2.15, 2.16]}, "guest_off_its_site_Å": 0.14, "largest_move_of_a_host_atom_Å": 0.27, "the_cell's_moment_μB": 1, "moment_on_the_guest_μB": 0.0, "highest_filled_orbital": {"eV": -0.24, "percent_on_the_guest": 0}, "lowest_empty_orbital": {"eV": 2.98, "percent_on_the_guest": 0}}, "0": {"is_settled": false, "nearest_atoms_Å": {"O": [2.1, 2.1, 2.12, 2.15, 2.16, 2.16]}, "guest_off_its_site_Å": 0.14, "largest_move_of_a_host_atom_Å": 0.2, "the_cell's_moment_μB": 0, "highest_filled_orbital": {"eV": -0.22, "percent_on_the_guest": 0}, "lowest_empty_orbital": {"eV": 4.93, "percent_on_the_guest": 25}}, "-2": {"is_settled": false, "nearest_atoms_Å": {"O": [2.31, 2.31, 2.32, 2.34, 2.34, 2.35]}, "guest_off_its_site_Å": 0.11, "largest_move_of_a_host_atom_Å": 0.41, "the_cell's_moment_μB": 0, "highest_filled_orbital": {"eV": 1.88, "percent_on_the_guest": 30}, "lowest_empty_orbital": {"eV": 5.4, "percent_on_the_guest": 0}}}}}, "structure": {"host": {"relaxed_in": "r²SCAN", "relaxed_by": "our DFT code", "cell": {"a": 5.68, "c": 6.994}, "sites": [["Ba", "3a", 0, 0, 0], ["Ti", "3a", 0, 0, 0.4865], ["O", "9b", 0.1634, 0.8366, 0.3496]], "starting_structure": "a measured one from the Crystallography Open Database"}, "defect_in_r²SCAN": {"supercell_vectors_Å": [[-5.68, 6.558, -4.663], [2.84, 8.198, 4.663], [5.68, 6.558, -4.663]], "the_16_nearest_atoms_from_the_guest_by_charge_Å": {"+1, not settled": [["O", -1.51, -0.87, -1.21], ["O", -0.01, 1.76, -1.21], ["O", 0.04, -1.73, 1.26], ["O", 1.48, 0.86, 1.29], ["O", 1.55, -0.81, -1.26], ["O", -1.49, 0.87, 1.28], ["Ba", 0.0, 3.3, 1.14], ["Ba", -2.86, -1.64, 1.17], ["Ba", -0.01, -0.02, 3.51], ["Ba", -2.86, 1.65, -1.18], ["Ba", 2.87, 1.65, -1.17], ["Ba", 2.86, -1.67, 1.17], ["Ba", -0.01, -3.32, -1.17], ["Ba", -0.01, -0.02, -3.54], ["Ti", 2.92, 1.64, 2.27], ["Ti", 0.0, 3.25, -2.43]], "0": [["O", -1.51, -0.87, -1.19], ["O", 1.52, -0.87, -1.18], ["O", -0.01, 1.76, -1.19], ["O", -1.48, 0.86, 1.28], ["O", 1.48, 0.87, 1.27], ["O", 0.01, -1.72, 1.28], ["Ba", -2.85, -1.65, 1.14], ["Ba", 0.0, -3.28, -1.19], ["Ba", -2.85, 1.66, -1.19], ["Ba", 2.87, -1.64, 1.16], ["Ba", 2.86, 1.65, -1.19], ["Ba", 0.01, 0.0, 3.52], ["Ba", -0.01, 3.33, 1.15], ["Ba", 0.0, 0.01, -3.53], ["Ti", -2.9, 1.68, 2.26], ["Ti", 2.9, 1.68, 2.27]], "-2": [["O", -1.64, -1.03, -1.22], ["O", 1.66, -1.03, -1.2], ["O", -0.03, 1.94, -1.23], ["O", 0.03, -1.82, 1.41], ["O", -1.56, 0.85, 1.47], ["O", 1.55, 0.9, 1.45], ["Ba", 2.85, 1.62, -1.16], ["Ba", -2.84, 1.64, -1.15], ["Ba", 0.0, -3.28, -1.15], ["Ba", -2.84, -1.65, 1.17], ["Ba", 0.0, -0.01, -3.49], ["Ba", 2.85, -1.63, 1.19], ["Ba", -0.01, 3.29, 1.19], ["Ba", 0.01, -0.01, 3.53], ["Ti", 0.01, 3.29, -2.41], ["Ti", 2.84, -1.65, -2.43]]}}}, "notes": {"on all the methods": ["Charges from +2 to −2 were calculated, in a supercell of 60 atoms whose images lie 9.8 Å apart. There, at one mean-value k-point, away from Γ, VASP relaxed 41 defect structures with PBEsol, and then, with r²SCAN, the best at each charge that the defect held. A relaxation stops, often at its first step in the second functional, once it is predicted to gain under 4 meV more in the first or 8 meV in the second (16 after its first step), and that gain is counted. One that runs out of steps may have up to 50 meV left. The size correction (after Kumagai and Oba) uses a static permittivity of 24 to 47 by axis. Of the structures in PBEsol, 12 began from random distortions, at charges of 0, −1 and −2. Where PBEsol left other forms near the best there, the lowest few were relaxed in r²SCAN too. Last, two in PBEsol began from the best structure of a nearby charge. That stage found no clearly lower state that is counted.", "Spin–orbit coupling is left out, and could move a level in the 6p shell of Pb by half an eV or more, though hardly one in its 6s shell.", "An electron that might trap itself beside it wasn't sought.", "Only the nearest neighbours are listed, so longer bonds may be left out.", "Every value leaves out spin–orbit coupling, which in r²SCAN hardly changes the host's gap.", "The host was relaxed with its symmetry kept. On a coarser k-mesh that both codes took, VASP's gap with the supercell's PAW files differs from our DFT code's in HSE06 by −0.079 eV (−2.0%), and in DD-RSH-CAM by −0.089 eV (−1.8%). The conduction-band bottom is set by our DFT code's gap, so depths below it from VASP's cells would change by as much against VASP's own.", "DD-RSH-CAM's share of exact exchange comes from the electronic permittivity in r²SCAN, and wasn't made self-consistent. Fitted to the screening in the random-phase approximation on r²SCAN's bands, its inverse range is 1.46 Å⁻¹.", "The search can still miss a lower structure. In 91 settled defects of a random sample, twelve further random starting structures at each charge that they held lowered the least energy at some Fermi level by over 0.1 eV in 11, in r²SCAN's first supercell. The median of those falls was 0.4 eV (17% of the gap), and the largest 1.9 eV. Counting unstable charges too, 27 of 424 states fell by over 0.1 eV. This record's values include no such further random structures.", "To scale any error here, 0.1 eV is 2.5% of this crystal's gap in HSE06. The tests and other runs of ours that the methods' notes cite mostly used earlier builds of the programs."], "on r²SCAN": ["Aligned by the mean electrostatic potential, HSE06's valence-band top lies 0.73 eV below r²SCAN's, and its conduction-band bottom 0.41 eV above r²SCAN's, whose gap is 2.83 eV with the supercell's settings. Unless it is said below, a deep level stays put while those edges move, so its depth changes by that edge's shift.", "With r²SCAN, VASP also relaxed the states that are stable or nearly so in a larger supercell, of 130 atoms whose images lie 12.7 Å apart, and corrected them likewise. That changed their energies by 0.00 eV at +1 with the hole trapped, +0.02 eV at 0, +0.04 eV at −1 and +0.07 eV at −2. The results include those changes, while the structures and the relaxation that follows a capture are the first cell's. Any other charge takes the change of the nearest one that was repeated without a trapped carrier. Counting from the valence-band top, the first cell alone gave (+1/0) at 0.33 eV; (0/−2) at 2.88 eV. Not all of that is settled.", "The level (0/−2) takes more than one electron at once (negative U), and there the charge −1 lies 0.18 eV higher.", "At a charge of 0, it has 6 O at 2.11 to 2.14 Å, where Ti had 6 O at 1.87 to 2.16 Å. At a charge of −2, it has 6 O at 2.30 Å, where Ti had 6 O at 1.87 to 2.16 Å. At a charge of +1 the defect has the localised hole. 60% of its orbital is on one O, with 18% in all on two more O nearby. The first O's 2 bonds to Ti, of 1.90 to 2.12 Å, lengthen by between 0.02 and 0.23 Å, and its 4 bonds to Ba, of 2.81 to 2.86 Å, lengthen by 0.02 Å.", "At a charge of −2 the defect can capture a hole from the valence-band top, which frees 2.73 eV. The atoms then move, by 1.3 amu^½ Å in mass-weighted distance, and give 0.73 eV to phonons, so the emission peaks at 1.99 eV. Of that relaxation, 0.23 eV is the correction for the cell's size, mostly for the ions' polarisation beyond it. The motion and its forces are only those within the cell. By the forces that set off that motion, the phonons' mean energy is 85 meV, and so the Huang–Rhys factor is 8.6. That makes the band 0.59 eV wide at half its height in the cold, and 0.61 eV at 300 K. The two states' parabolas cross 1.4 eV up, which is the classical barrier to capture without light. Any error in HSE06's gap passes into these energies. This capture is at the level (−1/−2), 2.73 eV above the valence-band top and 1.23 eV below the conduction-band bottom. That isn't among the levels above, since the state at a charge of −1 misses being stable by 0.18 eV where it comes nearest. In that state, with one unpaired electron, it has 6 O at 2.20 to 2.23 Å, where Ti had 6 O at 1.87 to 2.16 Å. Stiff modes rule the phonons' mean energy, so the Huang–Rhys factor is a lower bound. The hole is taken from its band's edge, though by this method it first traps itself in this crystal, by 0.28 eV, which would lower the zero-phonon line by as much. In our tests of an earlier version of this method in GaN, emission peaks were 0.15 to 0.9 eV too low, or 4 to 26% of its gap.", "A hole traps itself beside it by 0.35 eV, and in the perfect crystal by 0.28 eV, so the defect hardly binds it, and the energy and levels at a charge of +1 aren't counted.", "These numbers aren't settled, and are only for information. With the Fermi level at the valence-band top, the formation energy came out at 0.95 eV at a charge of +2 and −0.10 eV at +1. A localised carrier's energy is from an orbital of the distorted cell without it, and moves with its band edge from r²SCAN to HSE06. Counted from the valence-band top, the runs put the level (+1/0) at 0.35 eV.", "O₂ is taken as no richer than at 1000 K and 1 bar, and all else is at 0 K. With the Fermi level less than 0.93 eV below the conduction-band bottom its energy is below zero, so it would form until it had pushed the Fermi level back.", "In such a compound of Ti, HSE06's gap may be too wide as well as too narrow, and the levels' depths err with it. The edges' error also passes into the formation energies of charged states, and of those with a shallow or localised carrier.", "The chemical potentials rest on energies at 0 K in r²SCAN, by our DFT code, of the elements, the host and any competing phases, each relaxed within its symmetry and searched for lower magnetic states in small cells. Those phases were picked from lists of known and predicted crystals by earlier calculations and learned potentials' estimates, so one may have been missed. Unmeasured cells that seem to be only the host with a little of the guest weren't counted.", "The formation energy depends only on the difference between the two chemical potentials, and other pairs may give the same."], "on HSE06": ["Our DFT code then relaxed the perfect cell and seven of the defect's structures in HSE06, on the same lattice. The perfect cell's atoms moved by up to 0.04 Å, which gained 0.23 eV, and the defect's structures were given the same moves beforehand. The valence-band top and the gap of 4.16 eV are HSE06's by our DFT code for the crystal's own cell, whose atoms were relaxed likewise, but on a k-mesh and with its symmetry kept. That widened the gap by 0.20 eV.", "The study in r²SCAN has these doubts. A hole traps itself beside it by 0.35 eV, and in the perfect crystal by 0.28 eV, so the defect hardly binds it, and the energy and levels at a charge of +1 aren't counted. The hybrid started only from its structures and what those became in the other hybrid, so a level beside a charge of +1 isn't settled here either.", "At each structure's end our DFT code searched for a lower electronic state, with the net spin free. The atoms were held in that search, so it can miss a state that is lower only once they have moved. For the states that count it found none more than 0.03 eV lower.", "At a charge of +2 the defect was also relaxed from the structure and spin that it has in DD-RSH-CAM, which gave no clearly lower state that it holds tightly.", "With r²SCAN, VASP also relaxed the states that are stable or nearly so in a larger supercell, of 130 atoms whose images lie 12.7 Å apart, and corrected them likewise. That changed their energies by 0.00 eV at +1, +0.02 eV at 0, +0.04 eV at −1 and +0.07 eV at −2. HSE06 wasn't run in that cell, and its energies at those charges are given the same changes. Any other charge takes the change of the nearest one that was repeated without a trapped carrier. Where its own hole is spread and not trapped, that state takes the change of the one without it.", "As the Fermi level rises through the gap, the defect's charge seems to go from +1 to 0, then −2. (+1/0) isn't settled, and came out 0.35 eV above the valence-band top and 3.81 eV below the conduction-band bottom. (0/−2) lies 2.86 eV above the valence-band top and 1.30 eV below the conduction-band bottom. It takes more than one electron at once (negative U), and there the charge −1 lies 0.27 eV higher.", "Counting from the valence-band top, the study from r²SCAN's energies, in HSE06's gap of 3.96 eV on r²SCAN's structure, has (+1/0) at 0.35 eV; (0/−2) at 2.90 eV. That study's energy at a charge of +1 isn't plain r²SCAN's, whose self-interaction tends to spread a carrier. The trapped hole's energy is taken from its orbital, as calculated in the same structure without that carrier. Not all of that study's levels are settled.", "At a charge of 0, it has 6 O at 2.11 to 2.16 Å, where Ti had 6 O at 1.83 to 2.22 Å. At a charge of +1, with one unpaired electron and 72% of the atoms' spin on one O, it has 6 O at 2.10 to 2.17 Å, where Ti had 6 O at 1.83 to 2.22 Å. At a charge of −2, it has 6 O at 2.30 to 2.33 Å, where Ti had 6 O at 1.83 to 2.22 Å.", "At a charge of +2 it can rearrange, but the best such structure that was found misses being stable by 0.57 eV where it comes nearest: it has 6 O at 2.01 to 2.28 Å, where Ti had 6 O at 1.83 to 2.22 Å, and one O atom has moved 1.4 Å off its site, and two O have formed a bond of 1.49 Å.", "The defect's own relaxation in HSE06 gained 0.31 eV at +2, 0.11 eV at +1, 0.06 eV at 0, 0.07 eV at −1 and 0.13 eV at −2. With self-interaction taken out, the study in r²SCAN traps a hole 0.35 eV from the valence-band top, at a charge of +1. Methods can differ by half an eV or more on such a carrier, even on one structure.", "The following capture's numbers are only for information, and aren't settled, since one of its two states isn't counted as stable. At a charge of −2 the defect can capture a hole from the valence-band top, which frees 2.58 eV. The atoms then move, by 1.3 amu^½ Å in mass-weighted distance, and give 0.85 eV to phonons, so the emission peaks at 1.74 eV. Of that relaxation, 0.24 eV is the correction for the cell's size, mostly for the ions' polarisation beyond it. The motion and its forces are only those within the cell. By the forces that set off that motion, the phonons' mean energy is 85 meV, and so the Huang–Rhys factor is 10.0. That makes the band 0.63 eV wide at half its height in the cold, and 0.66 eV at 300 K. The two states' parabolas cross 0.89 eV up, which is the classical barrier to capture without light. Any error in HSE06's gap passes into these energies. This capture is at the level (−1/−2), 2.58 eV above the valence-band top and 1.58 eV below the conduction-band bottom. That isn't among the levels above, since the state at a charge of −1 misses being stable by 0.27 eV where it comes nearest. In that state, with one unpaired electron, it has 6 O at 2.20 to 2.26 Å, where Ti had 6 O at 1.83 to 2.22 Å.", "In such a compound of Ti, HSE06's gap may be too wide as well as too narrow, and the levels' depths err with it.", "The search can miss holes that are trapped on separate anions, and the hybrid was given a further start for them only where its notes say so, on one choice of atoms. So a state with several holes may lie lower than any here, by some tenths of an eV or more, which would move or add levels on the valence band's side."], "on DD-RSH-CAM": ["Our DFT code then relaxed the perfect cell and six of the defect's structures in DD-RSH-CAM, on the same lattice. The perfect cell's atoms moved by up to 0.04 Å, which gained 0.33 eV, and the defect's structures were given the same moves beforehand. The valence-band top and the gap of 5.19 eV are DD-RSH-CAM's by our DFT code for the crystal's own cell, whose atoms were relaxed likewise, but on a k-mesh and with its symmetry kept. That widened the gap by 0.26 eV. DD-RSH-CAM's share of exact exchange falls from 100% at short range to 19% at long range, which is the inverse of the crystal's electronic permittivity, and is half way between at 0.3 Å. Where a band edge is made of d levels whose shell isn't full, DD-RSH-CAM's gap can be far too wide: by 1 to 3 eV in the monoxides from MnO to NiO (Liu et al., 2020, J. Phys.: Condens. Matter 32, 015502). In our tests it is 0.7 eV too wide in TiO₂, whose shell is empty, and in LiCoO₂, whose cobalt has no moment, it is 6.5 eV where HSE06 gives 4.2.", "The study in r²SCAN has these doubts. A hole traps itself beside it by 0.35 eV, and in the perfect crystal by 0.28 eV, so the defect hardly binds it, and the energy and levels at a charge of +1 aren't counted. The hybrid started only from its structures, so a level beside a charge of +1 isn't settled here either.", "At each structure's end our DFT code searched for a lower electronic state, with the net spin free. The atoms were held in that search, so it can miss a state that is lower only once they have moved. For the states that count it found none more than 0.03 eV lower.", "With r²SCAN, VASP also relaxed the states that are stable or nearly so in a larger supercell, of 130 atoms whose images lie 12.7 Å apart, and corrected them likewise. That changed their energies by 0.00 eV at +1, +0.02 eV at 0, +0.04 eV at −1 and +0.07 eV at −2. DD-RSH-CAM wasn't run in that cell, and its energies at those charges are given the same changes. Any other charge takes the change of the nearest one that was repeated without a trapped carrier. Where its own hole is spread and not trapped, that state takes the change of the one without it.", "As the Fermi level rises through the gap, the defect's charge seems to go from +1 to 0, then −2. (+1/0) isn't settled, and came out 1.11 eV above the valence-band top and 4.08 eV below the conduction-band bottom. (0/−2) lies 3.37 eV above the valence-band top and 1.82 eV below the conduction-band bottom. It takes more than one electron at once (negative U), and there the charge −1 lies 0.29 eV higher.", "Counting from the valence-band top, the study from r²SCAN's energies, in HSE06's gap of 4.0 eV, has (+1/0) at 0.35 eV; (0/−2) at 2.90 eV. That puts (+1/0) 3.61 eV and (0/−2) 1.05 eV below HSE06's conduction-band bottom. That study's energy at a charge of +1 isn't plain r²SCAN's, whose self-interaction tends to spread a carrier. The trapped hole's energy is taken from its orbital, as calculated in the same structure without that carrier. Not all of that study's levels are settled.", "At a charge of 0, it has 6 O at 2.10 to 2.16 Å, where Ti had 6 O at 1.82 to 2.22 Å. At a charge of +1, with one unpaired electron and 78% of the atoms' spin on one O, it has 6 O at 2.11 to 2.16 Å, where Ti had 6 O at 1.82 to 2.22 Å. At a charge of −2, it has 6 O at 2.31 to 2.35 Å, where Ti had 6 O at 1.82 to 2.22 Å.", "At a charge of +2 it can rearrange, but the best such structure that was found misses being stable by 0.17 eV where it comes nearest: it has 6 O at 2.01 to 2.34 Å, where Ti had 6 O at 1.82 to 2.22 Å, and one O atom has moved 1.5 Å off its site, and two O have formed a bond of 1.46 Å.", "The defect's own relaxation in DD-RSH-CAM gained 0.49 eV at +2, 0.17 eV at +1, 0.08 eV at 0, 0.10 eV at −1 and 0.20 eV at −2. With self-interaction taken out, the study in r²SCAN traps a hole 0.35 eV from the valence-band top, at a charge of +1. Methods can differ by half an eV or more on such a carrier, even on one structure.", "The following capture's numbers are only for information, and aren't settled, since one of its two states isn't counted as stable. At a charge of −2 the defect can capture a hole from the valence-band top, which frees 3.08 eV. The atoms then move, by 1.3 amu^½ Å in mass-weighted distance, and give 0.91 eV to phonons, so the emission peaks at 2.17 eV. Of that relaxation, 0.25 eV is the correction for the cell's size, mostly for the ions' polarisation beyond it. The motion and its forces are only those within the cell. By the forces that set off that motion, the phonons' mean energy is 86 meV, and so the Huang–Rhys factor is 11. That makes the band 0.66 eV wide at half its height in the cold, and 0.68 eV at 300 K. The two states' parabolas cross 1.3 eV up, which is the classical barrier to capture without light. Any error in DD-RSH-CAM's gap passes into these energies. This capture is at the level (−1/−2), 3.08 eV above the valence-band top and 2.11 eV below the conduction-band bottom. That isn't among the levels above, since the state at a charge of −1 misses being stable by 0.29 eV where it comes nearest. In that state, with one unpaired electron, it has 6 O at 2.20 to 2.27 Å, where Ti had 6 O at 1.82 to 2.22 Å.", "The search can miss holes that are trapped on separate anions, and the hybrid was given a further start for them only where its notes say so, on one choice of atoms. So a state with several holes may lie lower than any here, by some tenths of an eV or more, which would move or add levels on the valence band's side."]}, "run_times": ["HSE06 single point, with a search for lower states, in our DFT code, 2 runs (60 atoms): 247 to 514 s each on 8 vCPUs (AMD EPYC, Intel Xeon).", "HSE06 relaxation, with a search for lower states, in our DFT code, 8 runs (60 atoms): 240 to 1,008 s each on 8 vCPUs (AMD EPYC, Intel Xeon).", "HSE06 band edges of the host in our DFT code (5 atoms): 7 s on 16 vCPUs (AMD EPYC).", "HSE06 relaxation of the host's own cell in our DFT code (5 atoms): 13 s on 8 vCPUs (AMD EPYC).", "HSE06 band edges of the host in our DFT code (5 atoms): 16 s on 8 vCPUs (Intel Xeon).", "DD-RSH-CAM single point, with a search for lower states, in our DFT code, 2 runs (60 atoms): 341 to 455 s each on 8 vCPUs (AMD EPYC, Intel Xeon).", "DD-RSH-CAM relaxation, with a search for lower states, in our DFT code, 7 runs (60 atoms): 403 to 3,414 s each on 8 vCPUs (AMD EPYC, Intel Xeon).", "DD-RSH-CAM band edges of the host in our DFT code (5 atoms): 13 s on 16 vCPUs (AMD EPYC).", "DD-RSH-CAM relaxation of the host's own cell in our DFT code (5 atoms): 23 s on 8 vCPUs (AMD EPYC).", "DD-RSH-CAM band edges of the host in our DFT code (5 atoms): 83 s on 8 vCPUs (Intel Xeon).", "HSE06 single point of a reference in our DFT code, 2 runs (1 to 2 atoms): 18 to 37 s each on 8 vCPUs (AMD EPYC).", "r²SCAN single point, with a search for lower states, in our DFT code, 4 runs (60 atoms): 25 to 86 s each on 8 vCPUs (AMD EPYC, Intel Xeon).", "r²SCAN single point of a reference in our DFT code, 2 runs (1 to 2 atoms): 4 to 6 s each on 8 vCPUs (AMD EPYC).", "G₀W₀ of the host in our DFT code (5 atoms): 6 s on 16 vCPUs (AMD EPYC).", "G₀W₀ of a doped supercell in our DFT code, 2 runs (60 atoms): 101 to 153 s each on 16 vCPUs (Intel Xeon)."]}